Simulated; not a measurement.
{"formula": "TiRuRhGa", "space_group": "F-43m", "property": "dielectric response", "method": {"name": "r²SCAN perturbation theory, at 0 K", "program": "dft", "known_error": "In our tests against measurements, in r²SCAN, electronic permittivities were typically 5% off (81 crystals)."}, "notes": ["HSE06, or a U, can also open a gap in a crystal that is really a metal, and an insulator's response then doesn't apply to it."], "structure": {"cell": {"a": 6.054}, "sites": [["Ti", "4a", 0, 0, 0], ["Ru", "4c", 0.25, 0.25, 0.25], ["Rh", "4d", 0.75, 0.75, 0.75], ["Ga", "4b", 0.5, 0.5, 0.5]], "relaxed_in": "r²SCAN", "starting_structure": "a calculated one from the Alexandria database"}, "values": {"static_permittivity": null, "electronic_permittivity": null, "ionic_permittivity": null, "refractive_index": null, "principal_refractive_indices": null, "birefringence": null, "reflectance_below_the_gap": null, "electronic_polarisability_Å3_per_formula_unit": null, "static_permittivity_tensor": null, "electronic_permittivity_tensor": null, "born_charges_e": null, "infrared_active_frequencies_cm-1": null, "permittivity_that_each_adds": null, "other_optical_frequencies_cm-1": null, "highest_polar_longitudinal_frequency_cm-1": null}, "ground_state": {"method": "r²SCAN", "program": "dft", "energy_above_hull_meV_per_atom": 0, "magnetic_order": "none"}, "notes_on_the_results": {"notes": ["No permittivity is given. In r²SCAN the crystal has no gap, so it screens a steady field completely.", "The crystal has no gap in r²SCAN, and a separate run found one of 0.11 eV in HSE06. In our tests on eight semiconductors of Ru or Ir, HSE06's gaps were 0.3 eV wider than measured on average, and r²SCAN's were the nearer in six."]}}